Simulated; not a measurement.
{"formula": "FePd3", "space_group": "Pm-3m", "property": "the formation energy and the cohesive energy", "method": {"name": "the RPA on formation and cohesion, starting from the crystal as relaxed in r²SCAN", "program": "VASP 6.6.1", "as_run": ["VASP calculated the energy by the RPA, with exact exchange, on r²SCAN's orbitals, for the structure that r²SCAN relaxed, and moved no atom."], "by_quantity": ["formation energy, cohesive energy: RPA"], "in_general": "Exact exchange plus correlation in the random-phase approximation (RPA), on r²SCAN's orbitals, for the relaxed crystal, its elements and most free atoms, without vibrations. It takes metals and magnets. In our tests it missed 41 measured formation enthalpies by 0.05 eV per atom on average, and r²SCAN by 0.07. Twelve light insulators' cohesive energies were 0.1 to 0.4 eV per atom below the measurements in Goldzak et al. (2022). VASP gives the exchange and correlation energies. In a second check, our DFT code repeats them for the crystal and most elements, but no free atom. Our own scripts combine and extrapolate runs with several cutoffs, k-meshes, boxes and frozen cores.", "caveats": ["In our two tests on magnetic alloys the RPA was no surer than r²SCAN: both came within 0.02 eV per atom of CoPt's measured formation enthalpy, and bound FePt about 0.1 too strongly.", "The error is judged from the changes with the k-mesh and from tests against a second program. The cohesive energy's error also has an allowance for the free atoms, which is largest, and partly a guess, for an open d shell. Both errors leave out the RPA's own error.", "The RPA's orbitals, r²SCAN's and not PBEsol's, were chosen here partly because they matched measured energies and volumes slightly better, in tests that may have included this crystal."]}, "notes": ["VASP calculated the energy by the RPA, with exact exchange, on r²SCAN's orbitals, for the structure that r²SCAN relaxed, and moved no atom.", "In our two tests on magnetic alloys the RPA was no surer than r²SCAN: both came within 0.02 eV per atom of CoPt's measured formation enthalpy, and bound FePt about 0.1 too strongly.", "The energy of FePd₃ is raised by an estimated 0.01 eV per atom, in step with its pure elements' when their magnetism is taken from PBEsol's orbitals, which give truer moments.", "Each code has its own such shift, which cancels in a formation energy as far as the atoms keep their elements' moments.", "The error is judged from the changes with the k-mesh and from tests against a second program. The cohesive energy's error also has an allowance for the free atoms, which is largest, and partly a guess, for an open d shell. Both errors leave out the RPA's own error. The calculations went as far as 125 k-points for FePd₃, with reduced cutoffs on the finest mesh."], "structure": {"cell": {"a": 3.861}, "sites": [["Fe", "1a", 0, 0, 0], ["Pd", "3c", 0, 0.5, 0.5]], "relaxed_in": "r²SCAN", "starting_structure": "a calculated one from the Materials Project"}, "values": {"formation_energy_by_the_RPA_in_eV_per_atom": -0.25, "cohesive_energy_by_the_RPA_in_eV_per_atom": 3.98}, "notes_on_the_results": {"notes": ["Formation energy by the RPA: −0.25 ± 0.04 eV per atom, from ferromagnetic bcc Fe (space group Im-3m) and fcc Pd (space group Fm-3m), whose energies were found beforehand. r²SCAN makes the moments of metallic Fe too large, so the magnetic part of its energy is the RPA's on PBEsol's orbitals, which in VASP raises the metal's energy by 0.03 eV for each Fe atom. Solid Fe and Pd are as r²SCAN+rVV10 relaxed them.", "r²SCAN itself gives a formation energy of −0.156 eV per atom.", "Cohesive energy by the RPA: 3.98 ± 0.18 eV per atom, from free atoms, without zero-point motion. For comparison, it gives 4.2 ± 0.6 for ferromagnetic bcc Fe and 3.57 for fcc Pd, in eV per atom.", "r²SCAN itself gives a cohesive energy of 4.40 eV per atom. On the same structure as the RPA, exact exchange alone gives −0.6 eV per atom, so that without correlation the crystal wouldn't be bound.", "FePd₃ was run with spin, in the magnetic order that it was relaxed in, and r²SCAN's orbitals give it up to 3.5 μB on an atom."], "on_the_method": {"uncertainty_of_the_calculation": {"formation energy": "0.04 eV per atom", "cohesive energy": "0.18 eV per atom"}}}, "run_times": {"this_calculation": ["Choice of k-meshes: 2 s on 4 vCPUs (AMD EPYC).", "VASP, r²SCAN ground state, 2 runs (4 atoms, spin-polarised): 26 s (3×3×3 k-mesh) and 4.3 min (18×18×18 k-mesh) on 16 vCPUs (AMD EPYC).", "VASP, RPA@r²SCAN total energy with its ground state (4 atoms, 3×3×3 k-mesh, 460 eV cutoff, all bands, 307 eV response cutoff, spin-polarised): 14 min on 32 vCPUs (AMD EPYC).", "VASP, RPA@r²SCAN total energy at reduced cutoffs with its ground state, 2 runs (4 atoms, 380 eV cutoff, bands to 220 eV, 150 eV response cutoff, spin-polarised): 1.9 min (3×3×3 k-mesh) and 8.5 min (4×4×4 k-mesh) on 16 vCPUs (Intel Xeon).", "VASP, RPA@r²SCAN total energy at reduced cutoffs with its ground state (4 atoms, 5×5×5 k-mesh, 380 eV cutoff, bands to 220 eV, 150 eV response cutoff, spin-polarised): 7.9 min on 32 vCPUs (AMD EPYC).", "Together these used 16 vCPU-hours."]}}